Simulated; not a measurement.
{"title": "Infrared bands before and after a step. GeCl₄(g) → GeCl₃* + Cl*, at two bonded surface atoms (bare Si and bare Si) on otherwise H-covered Si(110)", "sort": "dissociative adsorption", "process": "epitaxy on Si from the vapour, or its doping, pretreatment or contamination", "equation": "GeCl₄(g) → GeCl₃* + Cl*", "surface": "H-covered Si(110): unreconstructed. Each dangling bond bears H, except at the reacting site. The site is two bonded surface atoms (Si and Si), which are bare. What it costs to uncover a site isn't counted. In the equation, * marks a group on the surface.", "molecules": ["germanium tetrachloride"], "series": [{"series": "dissociative adsorption, as the reaction changes (crystal: Si; face: (110); cover of the other sites: H; at two bonded surface atoms (bare Si and bare Si))", "what_changes": "the reaction", "here": "GeCl₄(g) → GeCl₃* + Cl*"}, {"series": "dissociative adsorption, as the face changes (reaction: GeCl₄(g) → GeCl₃* + Cl*; crystal: Si; cover of the other sites: H)", "what_changes": "the face", "here": "(110), at two bonded surface atoms (bare Si and bare Si)"}, {"series": "dissociative adsorption, as the crystal changes (reaction: GeCl₄(g) → GeCl₃* + Cl*; face: (110); cover of the other sites: H; site: two bonded surface atoms)", "what_changes": "the crystal", "here": "Si, at two bonded surface atoms (bare Si and bare Si)"}, {"series": "dissociative adsorption, as the site changes (reaction: GeCl₄(g) → GeCl₃* + Cl*; crystal: Si; face: (110); cover of the other sites: H)", "what_changes": "the site", "here": "at two bonded surface atoms (bare Si and bare Si)"}], "method": {"structures": "The slab has 5 atomic layers, and was built at the bulk's r²SCAN+rVV10 lattice constants. Its lowest layer is held, as is the underside's ending of H. The top's reconstruction and cover were chosen, and weren't tested against others. A learned potential (or in a few steps a rule) proposed the step's product, and r²SCAN+rVV10 in our DFT code relaxed it and the surface before the step. Lower forms may exist. The periodic cell is 11.53 by 10.87 Å at 90°, with about 10 Å of vacuum along z. For this record each method relaxed all but the 24 held atoms again, in that same cell, by our quasi-Newton optimiser on VASP's forces, to 0.015 eV/Å unless a doubt says otherwise.", "dft": "Plane-wave PAW DFT in VASP 6.6.1, with a cutoff of 520 eV, a 2×2 mesh of k-points shifted from Γ by 0.5 and 0.5 of a step, Gaussian smearing of 0.02 eV, a dipole correction, and no spin unless a note says so. A value is r²SCAN+rVV10's unless it names another method.", "vibrations": "Each method's force constants are from central differences of its forces, at ±0.03 Å, or ±0.015 Å for an H on C, N, O, F or another H. Only the atoms whose positions are listed move: the added and the reacting groups, some other groups whose bond to H the step stretches, shortens or turns, and some of the atoms that hold them. The others are held in place, and atoms that a translation of the slab relates share their constants.", "bands": "A band gathers nearby modes with one assignment, and gives their summed intensity and their mean wavenumber, weighted by the intensities of r²SCAN+rVV10's modes. Another method's modes, and those with every moving H replaced by D, are matched by overlap, and left out where that is poor. Modes under 300 cm⁻¹ aren't given, nor the slab's own, nor most that are dark because like groups move out of phase. A band's coupling is the kinetic energy that the held neighbours would have as free masses, as a share of its own. It's stated from 4%, where the band is less sure, and the band is left out from 8%, or from 30% for a ligand's own motion. Some that are given still lie among the slab's own phonons, and would mix with them.", "assignments": "Our code makes the assignments, by each bond's share of the potential energy and the bends' kinetic energies. Shares are rough for bends, and for bonds in a ring or a bridge, so a name with a share under half is unsure too. “On” lists a group's bonded neighbours, and a dash says nothing of a bond's order. Symmetric and antisymmetric compare a bridge's bonds to like atoms, and otherwise the like bonds of the atom that is named first. A force constant is the Cartesian one between the bond's two atoms, along the bond, and not a valence one.", "intensities": "An intensity is the usual double-harmonic one, per mole of cells, for only the named directions of the field. The normal one is from the slope of the whole cell's dipole, so it includes the slab's screening, and is that for a field in the vacuum. That slope is found from the forces in fields of ±0.1 V/Å. The in-plane one sums both directions, from PBEsol's Born charges by perturbation theory, with no dipole correction. These are rough on so few k-points, and what their sum misses zero by is taken off the slab's own heavy atoms. ", "anharmonicity": "“With anharmonicity” is an estimate for stretches of H, which takes each bond as a Morse oscillator whose exponent is from DFT's forces at ±0.06 Å, with one exponent for all of a carbon's H. It's rough for hydrogen-bonded groups."}, "known_errors": ["Against 31 measured bands of groups on semiconductors, r²SCAN+rVV10's wavenumbers (with anharmonicity for stretches of H, and otherwise harmonic) are a median 0.6% off, or 12 cm⁻¹, with 12 too high. 30 are within 6%, and the worst is 7% off. Of 23 differences of 20 cm⁻¹ or more between like bands, 23 have the right sign, and their median error is 30%. That passed our marks, which were a median of 2.5%, nine in ten within 6%, four signs in five, and differences to 50%.", "Intensities weren't checked on surfaces. In 21 measured bands of 8 small gases, r²SCAN+rVV10's are a median 18% off, and lie between 0.7 and 1.6 times the measured ones, which are themselves unsure by 10 to 20%.", "On 10 structures, letting one more shell of atoms move moved the bands above 1200 cm⁻¹ by a median of under 0.1% (at most 0.9%), and moved or split the lower ones by a median 0.7% (at most 7.4%). The former's intensities of over 10 km/mol changed by a median of under 1% (at most 87%).", "On 10 structures, a cutoff of 800 eV with finer grids (or on a metal a finer k-mesh and semicore shells) moved the bands above 1200 cm⁻¹ by a median 0.4% (at most 0.9%), and moved or split the lower ones by a median 0.2% (at most 2.1%). The former's intensities of over 10 km/mol changed by a median 3% (at most 25%).", "Wavenumbers are unscaled, and are for this one structure at rest, with its periodic images moving in phase. Overtones, Fermi resonances, line widths, temperature, other conformers and sites, and coupling to groups that are held are all left out."], "before_the_step": {"moving_atoms": "Si₄H₄", "modes_given": "12 of 24", "bands": [{"assignment": "Si–H stretch of SiH on three Si", "at": "Si4 Si8 Si9 Si10", "modes": 4, "harmonic_per_cm": {"r²SCAN+rVV10": 2141, "rev-vdW-DF2": 2064, "PBEsol": 2077}, "range_per_cm": [2132, 2155], "by_field_per_cm": {"normal": 2145, "in_plane": 2140}, "with_anharmonicity_per_cm": 2060, "harmonic_with_D_per_cm": 1539, "bond_Å": {"r²SCAN+rVV10": 1.495, "rev-vdW-DF2": 1.508, "PBEsol": 1.509}, "force_constant_eV_per_Å2": 15.8}, {"assignment": "bend of SiH on three Si", "at": "Si4 Si8 Si9 Si10", "modes": 8, "harmonic_per_cm": {"r²SCAN+rVV10": 626, "rev-vdW-DF2": 603, "PBEsol": 589}, "range_per_cm": [605, 642], "harmonic_with_D_per_cm": 467}], "agreement": "rev-vdW-DF2's wavenumbers lie a mean 3.6% below r²SCAN+rVV10's. PBEsol's wavenumbers lie a mean 4.4% below r²SCAN+rVV10's.", "positions_Å": "Si4 1.95 2.67 13.61; Si8 3.84 6.81 13.62; Si9 7.69 6.80 13.62; Si10 1.92 8.15 13.64; H75 1.90 3.56 14.81; H78 3.86 5.91 14.82; H79 7.69 5.91 14.83; H80 1.91 9.00 14.87"}, "after_the_step": {"moving_atoms": "GeSi₆H₄Cl₄", "modes_given": "16 of 45", "bands": [{"assignment": "Si–H stretch of SiH on three Si", "at": "Si4 Si8 Si9 Si10", "modes": 4, "harmonic_per_cm": {"r²SCAN+rVV10": 2188, "rev-vdW-DF2": 2114, "PBEsol": 2117}, "range_per_cm": [2182, 2198], "with_anharmonicity_per_cm": 2110, "harmonic_with_D_per_cm": 1573, "bond_Å": {"r²SCAN+rVV10": 1.488, "rev-vdW-DF2": 1.5, "PBEsol": 1.503}, "force_constant_eV_per_Å2": 16.4}, {"assignment": "bend of SiH on three Si", "at": "Si4 Si8 Si9 Si10", "modes": 8, "harmonic_per_cm": {"r²SCAN+rVV10": 631, "rev-vdW-DF2": 608, "PBEsol": 590}, "range_per_cm": [603, 664], "harmonic_with_D_per_cm": 473}, {"assignment": "Si–Cl stretch of Cl on Si", "at": "Cl84", "modes": 1, "harmonic_per_cm": {"r²SCAN+rVV10": 522, "rev-vdW-DF2": 501, "PBEsol": 513}, "harmonic_with_D_per_cm": 523, "bond_Å": {"r²SCAN+rVV10": 2.079, "rev-vdW-DF2": 2.098, "PBEsol": 2.085}, "force_constant_eV_per_Å2": 13.2}, {"assignment": "symmetric Ge–Cl stretch of Cl on Ge", "at": "Cl85 Cl87", "share_percent": 59, "mixed_with": "Ge–Si stretch of Si on Ge and three Si (20%); motion of the slab's own bonds (17%)", "coupling_percent": 5, "modes": 1, "harmonic_per_cm": {"r²SCAN+rVV10": 413, "rev-vdW-DF2": 393, "PBEsol": 403}, "harmonic_with_D_per_cm": 411, "bond_Å": {"r²SCAN+rVV10": 2.161, "rev-vdW-DF2": 2.182, "PBEsol": 2.164}, "force_constant_eV_per_Å2": 12.3}, {"assignment": "antisymmetric Ge–Cl stretch of Cl on Ge", "at": "Cl85 Cl86 Cl87", "modes": 2, "harmonic_per_cm": {"r²SCAN+rVV10": 397, "rev-vdW-DF2": 376, "PBEsol": 388}, "range_per_cm": [393, 401], "harmonic_with_D_per_cm": 396, "bond_Å": {"r²SCAN+rVV10": 2.162, "rev-vdW-DF2": 2.183, "PBEsol": 2.164}, "force_constant_eV_per_Å2": 12.3}], "agreement": "rev-vdW-DF2's wavenumbers lie a mean 4.2% below r²SCAN+rVV10's, and it agrees on the order of 3 of 3 pairs of bands 20 to 200 cm⁻¹ apart. PBEsol's wavenumbers lie a mean 3.2% below r²SCAN+rVV10's, and it agrees on the order of 3 of 3 pairs of bands 20 to 200 cm⁻¹ apart.", "positions_Å": "Si2 3.84 1.36 13.67; Si4 1.92 2.73 13.65; Si5 5.79 2.68 13.61; Si8 3.81 -4.00 13.67; Si9 7.71 -4.06 13.63; Si10 1.86 -2.70 13.57; H75 1.93 3.64 14.82; H78 3.74 -4.84 14.90; H79 7.78 -4.89 14.86; H80 1.72 -1.77 14.72; Ge83 3.92 0.49 15.97; Cl84 5.75 3.95 15.25; Cl85 5.80 0.91 16.94; Cl86 2.44 1.61 17.09; Cl87 3.58 -1.54 16.62"}, "difference_spectrum": {"about": "r²SCAN+rVV10's harmonic spectrum of the moving groups alone, after the step less before, for a field along the normal, with Gaussian lines 20 cm⁻¹ wide at half height. These are its largest peaks above 950 cm⁻¹ that come from the bands given, each as the km/mol of one line of the same height. A band that only shifts makes a loss beside a gain, though one of the two can be too low or too weak to be listed. Gases aren't included. Nor are any groups that were held, whose intensities can change by as much or more, as an adsorbate screens or turns them.", "peaks": [{"per_cm": 2188, "mostly": "Si–H stretch of SiH on three Si"}, {"per_cm": 2143, "mostly": "Si–H stretch of SiH on three Si"}], "held_groups": "By PBEsol's forces in fields of ±0.1 V/Å, and with each bond as a local mode, the held bonds' stretches' summed normal intensity goes from 42 to 18 km/mol for 6 Si–H."}, "run_times": ["r²SCAN+rVV10 relaxation in VASP, after a rough warm-up in PBEsol, 2 runs (82 to 87 atoms): 321 to 420 s each on 32 vCPUs (AMD EPYC).", "r²SCAN+rVV10 force constants and dipole derivatives by finite differences in VASP, after a rough warm-up in PBEsol, 6 runs (82 to 87 atoms): 1,916 to 7,989 s each on 32 vCPUs (AMD EPYC, Intel Xeon).", "r²SCAN+rVV10 forces in two fields along the normal in VASP, after a rough warm-up in PBEsol, 2 runs (82 to 87 atoms): 356 to 404 s each on 32 vCPUs (AMD EPYC).", "rev-vdW-DF2 relaxation in VASP, after a rough warm-up in PBEsol, 2 runs (82 to 87 atoms): 1,021 to 1,119 s each on 16 vCPUs (AMD EPYC).", "rev-vdW-DF2 force constants and dipole derivatives by finite differences in VASP, after a rough warm-up in PBEsol, 3 runs (82 to 87 atoms): 7,268 to 7,397 s each on 16 vCPUs (AMD EPYC).", "rev-vdW-DF2 forces in two fields along the normal in VASP, after a rough warm-up in PBEsol, 2 runs (82 to 87 atoms): 441 to 635 s each on 16 vCPUs (AMD EPYC, Intel Xeon).", "PBEsol relaxation in VASP, after a rough warm-up in PBEsol, 2 runs (82 to 87 atoms): 325 to 398 s each on 16 vCPUs (AMD EPYC).", "PBEsol force constants and dipole derivatives by finite differences in VASP, after a rough warm-up in PBEsol, 3 runs (82 to 87 atoms): 2,753 to 5,806 s each on 16 vCPUs (AMD EPYC).", "PBEsol Born charges by perturbation theory in VASP, after a rough warm-up in PBEsol, 2 runs (82 to 87 atoms): 1,225 to 1,491 s each on 16 vCPUs (AMD EPYC).", "PBEsol forces in two fields along the normal in VASP, after a rough warm-up in PBEsol, 2 runs (82 to 87 atoms): 242 to 298 s each on 16 vCPUs (AMD EPYC)."]}